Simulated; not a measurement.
{"formula": "C12H12CuN12", "space_group": "C2/c", "property": "electric field gradients and quadrupole couplings", "method": {"name": "r²SCAN+rVV10", "program": "dft", "known_error": "In our tests on 74 crystals, none a known magnet or with a U, 83 quadrupole couplings lay typically 10% from the measured ones, but small ones can be far off, and in four salts with nearly degenerate d orbitals Fe's Mössbauer splittings were mostly 1.6 to 3 times too large."}, "notes": ["The gradients are for atoms at rest. Vzz is the tensor's principal value of largest size. A coupling is the size of eQVzz/h, for the isotope's tabulated quadrupole moment Q (Stone, IAEA, INDC(NDS)-0833, 2021). A site's number counts its element's sites in the structure's order.", "The gradients are those of the magnetic state, whose order, uneven filling of the orbitals or slight distortion can give a site a gradient or an asymmetry that the structure's symmetry forbids. Where it makes a site's atoms differ, the largest is given. An NQR line leaves out the hyperfine field of that order, which would split it.", "Our tests had no ²H, and no ¹⁴N in a molecule. Where water or a CH₃, NH₃ or NH₄ group turns, a measured coupling is an average, and can be far smaller.", "The remaining notes are on the crystal's structure and ground state.", "r²SCAN makes azides too stable beside N₂. So an azide can seem stable though the real one would release energy by giving off N₂.", "Without a U, the gap in r²SCAN+rVV10 of a compound with moments on an open d shell can be several times too narrow.", "r²SCAN+rVV10 can choose the wrong magnetic order, or give one to a crystal that really has none."], "caution": "Some of these results are doubtful; see the notes after them.", "structure": {"cell": {"a": 23.596, "b": 3.89, "c": 15.502, "beta": 94.4}, "sites": [["Cu", "4e", 0, 0.5036, 0.25], ["C", "8f", 0.0893, -0.1532, 0.6543], ["C", "8f", 0.1245, 0.3586, 0.2737], ["C", "8f", 0.1786, 0.1329, 0.6103], ["C", "8f", 0.1982, 0.1183, 0.966], ["C", "8f", 0.2148, 0.0735, 0.0535], ["C", "8f", 0.2333, 0.2935, 0.9129], ["N", "8f", 0.0248, 0.3194, 0.8633], ["N", "8f", 0.0453, 0.4776, 0.9237], ["N", "8f", 0.066, 0.6214, 0.9834], ["N", "8f", 0.0754, 0.3359, 0.2224], ["N", "8f", 0.1443, -0.0735, 0.6656], ["N", "8f", 0.1676, 0.2026, 0.2415], ["H", "8f", 0.0613, -0.0711, 0.5998], ["H", "8f", 0.128, 0.4914, 0.3349], ["H", "8f", 0.1489, 0.2931, 0.5709], ["H", "8f", 0.158, 0.0117, 0.9398], ["H", "8f", 0.2054, 0.2934, 0.6542], ["H", "8f", 0.2209, 0.3252, 0.8446]], "relaxed_in": "r²SCAN+rVV10", "starting_structure": "a measured one from the Crystallography Open Database"}, "values": {"sites": {"Cu": {"Vzz_1e21_V_per_m2": -6.65, "asymmetry": 0.89, "Vzz_axis": "along b", "isotope": "63Cu", "quadrupole_coupling_size_MHz": 35.4, "highest_NQR_line_MHz": 19.9}, "C1": {"Vzz_1e21_V_per_m2": -2.53, "asymmetry": 0.35}, "C2": {"Vzz_1e21_V_per_m2": -2.18, "asymmetry": 0.46}, "C3": {"Vzz_1e21_V_per_m2": 3.97, "asymmetry": 0.38}, "C4": {"Vzz_1e21_V_per_m2": 2.97, "asymmetry": 0.14}, "C5": {"Vzz_1e21_V_per_m2": 2.38, "asymmetry": 0.65}, "C6": {"Vzz_1e21_V_per_m2": 2.99, "asymmetry": 0.07}, "N1": {"Vzz_1e21_V_per_m2": 5.77, "asymmetry": 0.57, "isotope": "14N", "quadrupole_coupling_size_MHz": 2.85, "highest_NQR_line_MHz": 2.54}, "N2": {"Vzz_1e21_V_per_m2": -0.96, "asymmetry": 0.44, "isotope": "14N", "quadrupole_coupling_size_MHz": 0.476, "highest_NQR_line_MHz": 0.409}, "N3": {"Vzz_1e21_V_per_m2": -3.01, "asymmetry": 0.18, "isotope": "14N", "quadrupole_coupling_size_MHz": 1.49, "highest_NQR_line_MHz": 1.18}, "N4": {"Vzz_1e21_V_per_m2": -4.48, "asymmetry": 0.6, "isotope": "14N", "quadrupole_coupling_size_MHz": 2.21, "highest_NQR_line_MHz": 1.99}, "N5": {"Vzz_1e21_V_per_m2": -5.62, "asymmetry": 0.71, "isotope": "14N", "quadrupole_coupling_size_MHz": 2.78, "highest_NQR_line_MHz": 2.58}, "N6": {"Vzz_1e21_V_per_m2": -8.96, "asymmetry": 0.75, "isotope": "14N", "quadrupole_coupling_size_MHz": 4.43, "highest_NQR_line_MHz": 4.15}, "H1": {"Vzz_1e21_V_per_m2": 2.77, "asymmetry": 0.09, "isotope": "2H", "quadrupole_coupling_size_MHz": 0.191, "highest_NQR_line_MHz": 0.148}, "H2": {"Vzz_1e21_V_per_m2": 2.92, "asymmetry": 0.08, "isotope": "2H", "quadrupole_coupling_size_MHz": 0.202, "highest_NQR_line_MHz": 0.155}, "H3": {"Vzz_1e21_V_per_m2": 2.6, "asymmetry": 0.07, "isotope": "2H", "quadrupole_coupling_size_MHz": 0.179, "highest_NQR_line_MHz": 0.138}, "H4": {"Vzz_1e21_V_per_m2": 2.81, "asymmetry": 0.06, "isotope": "2H", "quadrupole_coupling_size_MHz": 0.194, "highest_NQR_line_MHz": 0.149}, "H5": {"Vzz_1e21_V_per_m2": 2.66, "asymmetry": 0.06, "isotope": "2H", "quadrupole_coupling_size_MHz": 0.184, "highest_NQR_line_MHz": 0.141}, "H6": {"Vzz_1e21_V_per_m2": 2.83, "asymmetry": 0.07, "isotope": "2H", "quadrupole_coupling_size_MHz": 0.195, "highest_NQR_line_MHz": 0.15}}}, "ground_state": {"method": "r²SCAN+rVV10", "program": "dft", "energy_above_hull_meV_per_atom": 306, "magnetic_order": "antiferromagnetic"}, "notes_on_the_results": {"notes": ["By Löwdin's projections, Cu's d orbitals hold 9.38 electrons, and dxy + dx²−y² − (dxz + dyz)/2 − dz² is −0.48, with z along the axis of Vzz. These counts move charge from anions to cations, so they compare only between sites with like neighbours, and to about 0.03 electron. A positive imbalance makes Vzz more positive, but uneven p orbitals, which aren't counted, often outweigh it.", "Where the asymmetry is near 1, Vzz's sign and axis say little.", "The remaining notes are on the crystal's structure and ground state.", "The crystal's relaxation moved far from the starting structure.", "Its cell's b ends 10% shorter than in the measured structure from which it began. The calculation leaves out thermal and zero-point expansion."]}, "run_times": {"this_property": ["r²SCAN+rVV10 single point with electric field gradients (148 atoms, 40 k-points, spin-polarised): 3.2 min on 16 vCPUs (AMD EPYC).", "r²SCAN+rVV10 single point (148 atoms, 40 k-points, spin-polarised): 6.1 min on 16 vCPUs (AMD EPYC).", "Together these used 2.5 vCPU-hours."]}}